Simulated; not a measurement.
{"formula": "Y4PtAl3", "space_group": "Pmm2", "property": "relaxed structure and formation energy", "method": {"name": "r²SCAN", "program": "dft", "known_error": "On alloys and other crystals with few anions or none in our tests, it missed measured formation enthalpies by 0.05 eV per atom and volumes by 1.5% on average. Its competing phases and elements may have used any of our builds. Put on one zero, their energies agreed within 0.13 meV per atom in nine of ten, but about one magnetic run in fifty ended in another state."}, "notes": ["A learned potential took the relaxation's first steps, and DFT finished it. No distortion of lower symmetry was looked for, except any that an order of spins or orbitals brings, so the crystal may be unstable against one.", "The values with spin–orbit coupling rest on a further run, with no atom moved and the spins started along c. All the others leave it out.", "The hull is built from a list of measured and predicted phases of these elements, in the same method. Most of those were relaxed by a learned potential and then loosely by DFT, which in a few left the potential's cell as it was.", "In our tests the cohesive energies of 22 transition metals missed by 0.4 eV per atom on average, and a compound carries its elements' errors in proportion.", "The states at the Fermi level are averaged over about 0.1 eV.", "A label such as Y1 counts that element's sites, in the structure's order.", "The formation energy is relative to hcp Y (ferromagnetic in r²SCAN, unlike the real metal; the moments lower that metal by about 40 meV per Y atom), fcc Pt and fcc Al.", "Our list of phases has no other structure of this formula, so none was compared."], "caution": "Some of these results are doubtful; see the notes after them.", "structure": {"cell": {"a": 3.881, "b": 4.393, "c": 11.329}, "sites": [["Y", "1a", 0, 0, 0], ["Y", "1b", 0, 0.5, 0.3143], ["Y", "1c", 0.5, 0, 0.5276], ["Y", "1d", 0.5, 0.5, 0.8017], ["Pt", "1a", 0, 0, 0.7314], ["Al", "1b", 0, 0.5, 0.5916], ["Al", "1c", 0.5, 0, 0.2271], ["Al", "1d", 0.5, 0.5, 0.0908]], "relaxed_in": "r²SCAN", "before_relaxation": {"source": "a calculated one from the Alexandria database", "space_group": "Pmm2", "cell": {"a": 3.843, "b": 4.436, "c": 11.333}, "sites": [["Y", "1a", 0, 0, 0], ["Y", "1b", 0, 0.5, 0.3153], ["Y", "1c", 0.5, 0, 0.5269], ["Y", "1d", 0.5, 0.5, 0.8041], ["Pt", "1a", 0, 0, 0.7314], ["Al", "1b", 0, 0.5, 0.5916], ["Al", "1c", 0.5, 0, 0.2288], ["Al", "1d", 0.5, 0.5, 0.0907]]}}, "values": {"formation_energy_eV_per_atom": -0.681, "energy_above_hull_meV_per_atom": 38, "cohesive_energy_eV_per_atom": 4.8, "band_gap_eV": 0.0, "states_at_fermi_level_per_eV_per_atom": 0.61, "unenhanced_sommerfeld_coefficient_mJ_per_K2_per_mol_of_atoms": 1.44, "density_g_per_cm3": 5.43, "volume_Å3_per_atom": 24.14, "magnetic_order": "ferromagnetic", "kind_of_order_is_decided_in_this_method": false, "net_moment_μB_per_formula_unit": 0.41, "formation_energy_with_spin_orbit_eV_per_atom": -0.679, "band_gap_with_spin_orbit_eV": 0.0, "states_at_fermi_level_with_spin_orbit_per_eV_per_atom": 0.61, "dimensions_of_bonding": 3, "is_polar": true, "nearest_neighbours_Å": {"Al–Al": 2.69, "Pt–Al": 2.71, "Y–Al": 3.02, "Y–Pt": 3.02}, "neighbours": {"Y1": "1 Pt at 3.04 Å, 6 Al (4 at 3.11 and 2 at 3.22 Å) and 4 Y at 3.69 Å", "Y2": "7 Al (4 at 3.09, 1 at 3.14 and 2 at 3.19 Å) and 6 Y (4 at 3.80 and 2 at 3.88 Å)", "Y3": "2 Pt at 3.02 Å, 5 Al (4 at 3.02 and 1 at 3.40 Å) and 8 Y (6 at 3.80 and 2 at 3.88 Å)", "Y4": "4 Pt at 3.04 Å, 3 Al (2 at 3.07 and 1 at 3.27 Å) and 8 Y (4 at 3.69, 2 at 3.80 and 2 at 3.88 Å)", "Pt": "2 Al at 2.71 Å (108° apart) and 7 Y (2 at 3.02 and 5 at 3.04 Å)", "Al1": "2 Pt at 2.71 Å (108° apart) and 7 Y (4 at 3.02, 2 at 3.07 and 1 at 3.14 Å)", "Al2 and Al3": "2 Al at 2.69 Å (110° apart) and 7 Y at 3.09 to 3.40 Å"}, "shortest_distances_of_other_pairs_Å": {"Pt–Pt": 3.88}, "lowest_mixture_of_other_formulas": [{"formula": "YAl", "space_group": "Pbcm", "share_of_atoms": 0.625, "formation_energy_eV_per_atom": -0.479, "structure_is_by_analogy": true}, {"formula": "YPtAl", "space_group": "Pnma", "share_of_atoms": 0.188, "formation_energy_eV_per_atom": -1.241, "structure_is_from": "the Materials Project"}, {"formula": "Y2Pt", "space_group": "Pnma", "share_of_atoms": 0.188, "formation_energy_eV_per_atom": -0.998, "structure_is_from": "the Materials Project"}], "energy_above_that_mixture_meV_per_atom": 38}, "notes_on_the_results": {"notes": ["The relaxed crystal is itself among the listed phases, one from Alexandria.", "The magnetic order is undecided, since a rougher run with opposed spins, which are slight within the atomic spheres, ended near or below parallel spins and wasn't followed up. DFT often gives a metal weak moments that the real one lacks, so this one's may not be real."]}, "run_times": {"relaxation_and_ground_state": ["The learned potential PET-MAD, first guess at the structure, which DFT may not use (8 atoms): 15 s on 4 vCPUs (AMD EPYC).", "r²SCAN single point, 7 runs (8 atoms): from 10 s (168 k-points, light settings) to 37 s (192 k-points, spin-polarised, light settings) on 4 vCPUs (AMD EPYC), summing to 3.1 min.", "r²SCAN single point, 5 runs (spin-polarised): from 19 s (16 atoms, 84 k-points, light settings) to 55 s (16 atoms, 96 k-points, light settings) on 16 vCPUs (AMD EPYC), summing to 2.9 min.", "r²SCAN relaxation, 2 runs (8 atoms): 13 s (432 k-points, 4 steps) and 29 s (210 k-points, spin-polarised, 5 steps) on 16 vCPUs (AMD EPYC).", "r²SCAN single point with band energies (8 atoms, 432 k-points, bands at 216 k-points, spin-polarised): 36 s on 16 vCPUs (AMD EPYC).", "r²SCAN single point with density of states (8 atoms, 120 k-points, 960-point k-mesh for the density of states, spin-polarised): 25 s on 16 vCPUs (AMD EPYC).", "r²SCAN+SOC single point with density of states (8 atoms, 120 k-points, 960-point k-mesh for the density of states): 58 s on 16 vCPUs (AMD EPYC).", "Together these used 1.7 vCPU-hours."]}}